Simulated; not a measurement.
{"formula": "CaMgSi", "space_group": "Pnma", "property": "relaxed structure and ground state", "method": {"name": "rVV10", "program": "VASP 6.6.1", "in_general": "The crystal is relaxed with density functional theory in VASP, a plane-wave PAW code, using rVV10, a nonlocal van der Waals functional, with spin. DFT starts from a learned potential's guess (PET-MAD or PET-OMat) where that lies near the starting structure, and from the starting structure too where the guess goes far. A few collinear magnetic orders are tried wherever a moment survives, and the relaxation keeps the starting symmetry unless such an order lowers it. All this is at 0 K, for perfectly ordered crystals, without zero-point energy, spin–orbit coupling or a Hubbard U. VASP gives the energies, forces and stresses, and our own optimiser moves the atoms and the cell, with the stress corrected for the finite cutoff."}, "values": {"volume_Å3_per_atom": 22.8, "density_g_per_cm3": 2.24, "formation_energy_eV_per_atom": -0.424, "band_gap_eV": 0.0, "magnetic_order": "none"}, "structure": {"cell": {"a": 7.454, "b": 4.424, "c": 8.295}, "sites": [["Ca", "4c", 0.0196, 0.25, 0.1807], ["Mg", "4c", 0.1436, 0.25, 0.5628], ["Si", "4c", 0.2686, 0.25, 0.8847]], "relaxed_in": "rVV10", "starting_structure": "a measured one from the Crystallography Open Database", "before_relaxation": {"space_group": "Pnma", "cell": {"a": 7.475, "b": 4.427, "c": 8.315}, "sites": [["Ca", "4c", 0.0194, 0.25, 0.1808], ["Mg", "4c", 0.1442, 0.25, 0.5638], ["Si", "4c", 0.2707, 0.25, 0.8856]]}}, "measured": ["Measured at an unlisted temperature: a = 7.475 Å, b = 4.427 Å and c = 8.315 Å (Whalen et al., Chemistry of Materials, 2010; COD 4000954). The relaxed volume is 0.6% smaller. In the measured cell, the relaxed fractional coordinates put every atom within 0.02 Å of its measured place."], "notes_on_the_results": {"notes": ["Relaxed CaMgSi: space group Pnma, 12 atoms in the primitive cell, 22.80 Å³ per atom, 2.24 g/cm³", "Neighbours: Ca has 5 Si (1 at 3.08, 2 at 3.13 and 2 at 3.20 Å), 6 Mg (3 at 3.30, 1 at 3.46 and 2 at 3.49 Å) and 2 Ca at 3.74 Å. Mg has 4 Si (2 at 2.74 and 2 at 2.83 Å), 2 Mg at 3.25 Å and 6 Ca (3 at 3.30, 1 at 3.46 and 2 at 3.49 Å). Si has 4 Mg (2 at 2.74 and 2 at 2.83 Å) and 5 Ca (1 at 3.08, 2 at 3.13 and 2 at 3.20 Å).", "Formation energy: −0.424 eV per atom, from fcc Ca (space group Fm-3m), hcp Mg (space group P6_3/mmc) and Si (space group Fd-3m).", "Magnetism: no moments survive from a start with parallel spins.", "Band gap (rVV10): none, as the valence and conduction bands overlap, by at least 0.03 eV. The density of states at the Fermi level, averaged over about 0.1 eV, is 0.04 per eV per atom."]}, "run_times": {"this_calculation": ["VASP, rVV10 single point, 2 runs (12 atoms): 61 s (24 k-points, spin-polarised, light settings) and 2.0 min (168 k-points) on 16 vCPUs (AMD EPYC).", "The learned potential PET-OMat, finite-difference Hessian to precondition DFT's relaxation (12 atoms): 12 s on 4 vCPUs (AMD EPYC).", "VASP, rVV10 relaxation (12 atoms, 72 k-points, 4 steps): 4.1 min on 16 vCPUs (Intel Xeon).", "VASP, rVV10 single point with band energies (12 atoms, 168 k-points, bands at 421 k-points): 7.7 min on 16 vCPUs (Intel Xeon).", "Together these used 4.0 vCPU-hours."]}}